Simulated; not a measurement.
{"formula": "Sc3IrGa3Si2", "space_group": "P-62m", "property": "orbital make-up of the electronic states", "method": {"name": "r²SCAN, with Löwdin's projections of the states", "program": "our DFT code", "known_error": "In our tests on 61 crystals, our DFT code and VASP agreed within 0.05 eV on a centre and 1 point on a share nine times in ten, but another choice of orbitals often changes a share by 10 to 60% of itself, and typically moves a centre by 0.1 eV, or by 0.3 for an early metal's d and 0.7 for a metal's p."}, "notes": ["Our DFT code projects the states on free atoms' orbitals, made orthogonal by Löwdin's method, and our own script averages over energy, so counts and shares are approximate.", "A shell's centre is the mean energy of the middle 80% of its filled states, over all its element's atoms, and its marks are the means around their 10% and 90% points. Its count includes its share of the bonds, so a formally empty shell has one too.", "Energies are from the Fermi level, and states are counted down to −12 eV, or −17 for Sc 3d, Ga 4s, Ga 4p and Si 3p. A shell may have gaps between its marks, so its centre is a mean and needn't be a level. Weight in a distant band can pull a mark far out, and the centre too.", "Densities of states are of both spins, and are converged to about 5%, except beside narrow peaks and in dips. Those at the Fermi level are averaged over about 0.1 eV, so beside a steep edge they take in its tail.", "The rest of the states lies in shells that aren't named, such as most elements' outer s, or in no orbital, as between the atoms. Most metals' empty p shells aren't projected on, so their neighbours' counts and shares take in part of that weight.", "The d shell of Sc is wide enough to take in part of the neighbours' states, so its weight in the filled states and at the Fermi level can be too high.", "These states are calculated without spin–orbit coupling, which would split Ir 5d."], "values": {"filled_shells": {"Sc 3d": {"electrons_per_atom": 1.9, "centre_eV": -2.54, "lower_mark_eV": -6.7, "upper_mark_eV": -0.5}, "Ir 5d": {"electrons_per_atom": 8.0, "centre_eV": -3.29, "lower_mark_eV": -5.1, "upper_mark_eV": -1.8}, "Ga 4s": {"electrons_per_atom": 1.1, "centre_eV": -7.72, "lower_mark_eV": -10.7, "upper_mark_eV": -3.0}, "Ga 4p": {"electrons_per_atom": 2.3, "centre_eV": -4.29, "lower_mark_eV": -9.1, "upper_mark_eV": -1.2}, "Si 3p": {"electrons_per_atom": 3.1, "centre_eV": -3.57, "lower_mark_eV": -7.4, "upper_mark_eV": -1.6}}, "states_at_the_fermi_level_per_eV_per_atom": 0.24, "mean_states_per_eV_per_atom_in_ranges_from_the_fermi_level": {"−1.5 to 0 eV": 0.33, "−0.3 to 0 eV": 0.21, "0 to 0.3 eV": 0.3, "0 to 1.5 eV": 0.59}, "shares_at_the_fermi_level_percent": {"Sc 3d": 63, "Ga 4p": 15, "Ir 5d": 8, "Si 3p": 6, "Ga 4s": 2, "the rest": 7}, "states_at_the_fermi_level_per_eV_per_atom_of_its_element": {"Sc 3d": 0.45, "Ir 5d": 0.17, "Ga 4s": 0.011, "Ga 4p": 0.11, "Si 3p": 0.06}}, "structure": {"cell": {"a": 6.591, "c": 4.04}, "sites": [["Sc", "3f", 0.4159, 0, 0], ["Ir", "1a", 0, 0, 0], ["Ga", "3g", 0.7548, 0, 0.5], ["Si", "2d", "1/3", "2/3", 0.5]], "relaxed_in": "r²SCAN", "starting_structure": "a calculated one from the Alexandria database"}, "ground_state": {"method": "r²SCAN", "program": "our DFT code", "energy_above_hull_meV_per_atom": 9, "magnetic_order": "none"}, "notes_on_the_results": {"notes": ["Within 1.5 eV of the Fermi level the density of states, per eV and atom and averaged over about 0.1 eV, is highest (0.93) at +0.85 eV. Within 1.5 eV of the Fermi level it is lowest (0.19) at −0.75 eV."]}, "run_times": {"this_property": ["Our DFT code, r²SCAN single point with density of states (9 atoms, 324 k-points, 2,304-point k-mesh for the density of states): 23 s on 16 vCPUs (AMD EPYC)."]}}